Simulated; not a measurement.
{"material": "amorphous SiO₂/largely crystalline HfO₂ with an oxide layer of 75% Tc and 25% B", "family": "dipole layers between amorphous silica and largely crystalline hafnia", "design": {"dopant": "B", "codopant": "Tc", "share": 75}, "added_cations_1e14_per_cm2": {"B": 1.81, "Tc": 5.44}, "method": "Learned potentials made this structure. NEP89 quenched the two films, and PET-MAD relaxed them, and then, with every mass set to 25 u, melted the middle of the stack at 5000 K, held it at 3200 K for 4.5 ps, cooled it to 1400 K in 9 ps and then to 100 K, and relaxed it. r²SCAN at 500 eV (PAW, Γ point, dipole correction) then relaxed it for up to 12 steps, towards 0.12 eV/Å. Atoms tagged 0 stayed where the potentials put them, and those tagged 2 moved as one body. The undoped stacks' and crystalline oxides' values were calculated beforehand in the DFT code, with the same PAW files. A threshold shift is the vacuum step of a blank, which is the same stack with a layer of HfO₂, less this stack's. In trials with Tc alone, no chain of bonds joined the silica to the hafnia in 8 of 11 cells. The shift of such a cell is that of two separate faces with the oxide between them, and not of a bonded gate stack.", "check_against_measurements": "This method missed its check: for six elements, differences between mean shifts were 0.32 V off, where 0.25 was allowed and predicting no change gives 0.44. That supports a large change's direction, and not its size. The other quantities are unchecked. No measured shift was compared for B. No measured shift was compared for Tc.", "limits": "There is no silicon channel, gate metal or fixed charge, and the layer was put at the interface by hand. The potentials have no explicit long-range electrostatics. PET-MAD's energies favour large dipoles more than r²SCAN's do, so it probably exaggerates differences between layers. The slab's free faces can set its gap. The melt's height is fixed by an assumed volume for each oxide, which the added thickness mostly repeats.", "note": "This is one small glass. Its step scatters from glass to glass by 0.6 to 1.2 V, depending on the layer, so only the mean of many is a prediction. A state's shares are as the DFT code divides it among the atoms, and another division would give other shares.", "zero_of_the_shifts": "The blank only adds HfO₂ to HfO₂, which should shift nothing, yet its vacuum step lies 0.26 ± 0.05 V from that of the stack with no layer, for an unknown cause. So the zero of these shifts is unsure by about that much, and those from the blank were mostly more negative than the measured ones.", "r2SCAN": {"vacuum_step_hafnia_less_silica_eV": -1.567, "slab_gap_eV": 1.199, "highest_filled_state_shares": {"O": 0.95, "Si": 0.0, "Hf": 0.05, "Tc": 0.0, "B": 0.0}, "lowest_empty_state_shares": {"O": 0.49, "Si": 0.0, "Hf": 0.03, "Tc": 0.47, "B": 0.0}, "threshold_shift_V": 0.616, "largest_force_left_eV_per_angstrom": 0.599, "dopants": {"B": {"effective_coordination_number": 2.33, "oxygen_bond_angstrom": 1.306, "share_of_its_oxygens_on_Si": 0.0, "share_of_its_oxygens_on_Hf": 0.6}, "Tc": {"effective_coordination_number": 3.93, "oxygen_bond_angstrom": 1.72, "share_of_its_oxygens_on_Si": 0.0, "share_of_its_oxygens_on_Hf": 0.5}}, "Si_O_Si_bridges": 48, "oxygens_on_one_Si": 0, "O_O_bonds": 0}, "structure_from_the_learned_potentials": {"cell_angstrom": [10.5, 10.5, 31.0], "elements": "O O O O Si O O Si O O O Si O O Si O O Si O O O O O O O O O O Si O Si O Si O O Si O Si O O O O Si O Si O O Si O O Si Si Si O O Si O O O O O Si Si O Si Si O Si Si Si O O O O O O O O O O Hf Hf Hf Hf Hf O Hf O O Hf Hf O O O O O O O O Hf O O O Hf Hf O Hf O O Hf Hf O Hf O O Hf O O O O O O Hf O O Hf Hf Hf O O Hf Hf Hf O Hf O O O O O O O O O O O O O O O O Tc O O O O B B O Tc O Tc O O O Tc O Tc O O O O O Tc O O", "tags": "01000010101100001000110010110110011101110110101010101000111111100011011021212121222121112212122222112212122111122221211112211211211122221111122111111111111111111111111111111111", "positions_angstrom": [[1.927, 1.31, 7.407], [8.415, 8.254, 11.87], [3.949, 4.829, 5.636], [0.362, 1.265, 5.286], [1.901, 1.433, 5.774], [4.692, 8.739, 5.151], [6.68, 6.314, 12.074], [2.369, 4.428, 5.765], [1.247, 1.379, 11.824], [0.579, 6.617, 7.209], [0.987, 6.502, 11.4], [5.58, 5.347, 11.391], [9.398, 4.539, 6.987], [5.057, 4.369, 7.836], [8.849, 8.543, 5.831], [2.846, 0.21, 5.259], [1.014, 9.145, 11.727], [0.757, 1.27, 8.523], [10.086, 7.746, 5.11], [2.122, 8.178, 5.63], [9.414, 0.231, 11.592], [9.063, 5.556, 11.497], [7.41, 8.107, 5.198], [7.438, 3.297, 8.212], [5.358, 2.604, 9.769], [5.612, 6.641, 6.445], [4.96, 7.845, 9.195], [2.56, 7.951, 9.997], [5.364, 5.053, 6.405], [0.611, 3.941, 11.63], [4.533, 2.685, 11.172], [6.166, 9.104, 7.27], [8.04, 3.655, 6.735], [3.007, 3.106, 10.902], [0.057, 5.14, 9.316], [8.903, 8.188, 8.996], [9.86, 1.13, 7.718], [0.488, 0.088, 11.227], [4.583, 1.173, 11.754], [0.864, 2.578, 9.459], [2.357, 2.89, 5.212], [8.277, 9.57, 9.576], [8.03, 6.772, 11.291], [6.804, 4.389, 5.924], [1.446, 2.746, 10.973], [1.598, 4.3, 7.221], [4.496, 8.965, 11.527], [5.981, 8.136, 5.962], [6.778, 10.35, 11.593], [1.528, 5.65, 5.011], [5.244, 10.346, 11.084], [9.491, 1.085, 6.131], [6.075, 3.783, 8.942], [8.904, 10.156, 5.68], [3.611, 9.394, 7.457], [0.962, 7.053, 5.692], [5.169, 3.913, 12.056], [10.418, 8.024, 9.559], [7.999, 7.009, 9.66], [0.819, 0.071, 9.61], [6.317, 4.971, 9.994], [8.206, 9.734, 11.201], [4.06, 7.731, 10.538], [8.875, 8.168, 7.405], [4.966, 9.235, 8.348], [0.256, 5.11, 7.724], [4.253, 6.269, 11.201], [0.043, 5.275, 10.944], [3.306, 9.262, 5.858], [1.097, 7.922, 10.658], [5.137, 10.409, 9.446], [8.444, 2.309, 5.911], [2.59, 6.566, 25.927], [0.495, 4.857, 17.449], [2.586, 1.316, 25.93], [7.04, 9.097, 18.168], [6.087, 9.006, 25.986], [5.392, 10.151, 19.724], [4.335, 1.356, 23.976], [3.821, 10.064, 15.999], [9.588, 5.194, 24.456], [4.338, 2.609, 25.56], [0.839, 7.858, 25.557], [9.163, 9.055, 20.815], [7.836, 7.858, 25.557], [7.435, 2.682, 17.812], [0.645, 6.903, 21.828], [9.786, 5.346, 22.359], [7.837, 1.358, 23.975], [0.838, 2.608, 25.558], [10.13, 6.62, 18.287], [2.588, 9.006, 25.989], [0.521, 2.058, 17.151], [0.839, 4.08, 24.169], [0.834, 1.357, 23.974], [2.588, 3.757, 25.987], [9.586, 6.562, 25.928], [7.835, 6.608, 23.973], [9.042, 2.877, 22.08], [1.049, 0.507, 21.598], [6.086, 6.565, 25.928], [9.588, 3.754, 25.981], [4.528, 8.094, 21.154], [2.59, 10.444, 24.461], [7.956, 6.439, 21.813], [6.087, 1.316, 25.93], [6.088, 5.195, 24.457], [8.143, 0.348, 20.111], [9.597, 7.038, 20.216], [4.321, 2.702, 19.755], [6.854, 0.515, 18.519], [7.837, 9.331, 24.17], [6.088, 10.445, 24.46], [9.588, 9.002, 25.981], [6.088, 3.756, 25.984], [7.667, 1.444, 21.735], [4.336, 6.606, 23.971], [2.338, 3.565, 15.789], [9.399, 7.884, 22.467], [5.227, 4.224, 17.915], [8.464, 3.099, 15.534], [4.337, 4.079, 24.17], [4.337, 7.857, 25.558], [1.032, 10.019, 16.855], [2.617, 10.18, 22.417], [7.838, 2.609, 25.558], [4.44, 10.12, 21.505], [7.158, 4.543, 19.072], [4.338, 9.329, 24.171], [4.813, 1.496, 17.927], [5.799, 8.1, 19.338], [4.396, 6.105, 21.648], [9.589, 10.444, 24.458], [0.842, 9.331, 24.171], [2.588, 5.194, 24.457], [7.837, 4.081, 24.169], [6.152, 0.216, 22.331], [5.949, 6.701, 16.862], [6.162, 5.569, 22.397], [9.546, 0.207, 22.184], [10.072, 9.344, 14.328], [9.588, 1.312, 25.93], [0.837, 6.605, 23.973], [2.479, 6.009, 22.226], [1.618, 7.125, 18.529], [8.211, 4.735, 20.677], [0.621, 5.145, 20.381], [0.643, 0.657, 19.521], [9.904, 8.939, 18.73], [1.786, 7.767, 14.936], [9.674, 3.103, 19.435], [4.813, 5.469, 16.718], [6.348, 2.382, 20.249], [8.915, 0.538, 17.453], [3.96, 7.775, 18.5], [2.622, 3.228, 18.536], [7.997, 2.868, 16.638], [2.881, 7.097, 18.116], [7.309, 8.166, 20.892], [10.438, 10.47, 18.027], [9.902, 7.508, 16.527], [0.097, 7.84, 14.881], [3.434, 1.263, 20.702], [8.435, 5.533, 18.064], [6.048, 6.106, 19.77], [1.489, 3.452, 17.224], [0.975, 2.659, 21.362], [4.832, 0.883, 16.22], [4.12, 4.365, 20.676], [4.547, 2.044, 15.049], [4.893, 4.864, 15.172], [3.15, 6.058, 17.072], [6.492, 0.396, 16.219], [10.144, 3.751, 20.922], [10.033, 6.638, 13.851], [0.763, 8.972, 21.12]]}, "structure_after_r2SCAN": {"cell_angstrom": [10.5, 10.5, 31.0], "elements": "O O O O Si O O Si O O O Si O O Si O O Si O O O O O O O O O O Si O Si O Si O O Si O Si O O O O Si O Si O O Si O O Si Si Si O O Si O O O O O Si Si O Si Si O Si Si Si O O O O O O O O O O Hf Hf Hf Hf Hf O Hf O O Hf Hf O O O O O O O O Hf O O O Hf Hf O Hf O O Hf Hf O Hf O O Hf O O O O O O Hf O O Hf Hf Hf O O Hf Hf Hf O Hf O O O O O O O O O O O O O O O O Tc O O O O B B O Tc O Tc O O O Tc O Tc O O O O O Tc O O", "tags": "01000010101100001000110010110110011101110110101010101000111111100011011021212121222121112212122222112212122111122221211112211211211122221111122111111111111111111111111111111111", "positions_angstrom": [[1.927, 1.31, 7.407], [8.397, 8.278, 11.88], [3.949, 4.829, 5.636], [0.362, 1.265, 5.286], [1.901, 1.433, 5.774], [4.692, 8.739, 5.151], [6.685, 6.309, 12.076], [2.369, 4.428, 5.765], [1.246, 1.387, 11.828], [0.579, 6.617, 7.209], [0.999, 6.515, 11.41], [5.581, 5.349, 11.385], [9.398, 4.539, 6.987], [5.057, 4.369, 7.836], [8.849, 8.543, 5.831], [2.846, 0.21, 5.259], [0.988, 9.155, 11.74], [0.757, 1.27, 8.523], [10.086, 7.746, 5.11], [2.122, 8.178, 5.63], [9.408, 0.248, 11.571], [9.093, 5.605, 11.546], [7.41, 8.107, 5.198], [7.438, 3.297, 8.212], [5.35, 2.612, 9.766], [5.612, 6.641, 6.445], [4.963, 7.85, 9.202], [2.563, 7.976, 10.018], [5.364, 5.053, 6.405], [0.604, 3.948, 11.627], [4.53, 2.694, 11.164], [6.166, 9.104, 7.27], [8.04, 3.655, 6.735], [3.002, 3.118, 10.909], [0.053, 5.151, 9.321], [8.904, 8.189, 8.996], [9.86, 1.13, 7.718], [0.484, 0.101, 11.223], [4.579, 1.186, 11.755], [0.862, 2.577, 9.462], [2.357, 2.89, 5.212], [8.266, 9.567, 9.569], [8.032, 6.79, 11.302], [6.804, 4.389, 5.924], [1.444, 2.752, 10.972], [1.598, 4.3, 7.221], [4.509, 8.971, 11.534], [5.981, 8.136, 5.962], [6.776, 10.374, 11.586], [1.528, 5.65, 5.011], [5.24, 10.358, 11.082], [9.491, 1.085, 6.131], [6.076, 3.784, 8.937], [8.904, 10.156, 5.68], [3.611, 9.394, 7.457], [0.962, 7.053, 5.692], [5.172, 3.916, 12.059], [10.419, 8.032, 9.563], [8.005, 7.009, 9.671], [0.829, 0.072, 9.613], [6.318, 4.971, 9.994], [8.199, 9.751, 11.187], [4.064, 7.74, 10.544], [8.875, 8.168, 7.405], [4.966, 9.235, 8.348], [0.256, 5.11, 7.724], [4.258, 6.276, 11.201], [0.052, 5.294, 10.946], [3.306, 9.262, 5.858], [1.096, 7.936, 10.665], [5.129, 10.412, 9.447], [8.444, 2.309, 5.911], [2.531, 7.246, 26.371], [0.39, 5.636, 18.01], [2.526, 1.997, 26.374], [6.854, 10.048, 18.598], [6.028, 9.687, 26.43], [5.19, 11.01, 20.205], [4.276, 2.037, 24.42], [3.681, 11.546, 16.167], [9.529, 5.875, 24.9], [4.279, 3.29, 26.004], [0.78, 8.539, 26.002], [9.094, 9.79, 21.241], [7.777, 8.54, 26.001], [7.331, 3.652, 18.377], [0.592, 7.628, 22.24], [9.678, 6.062, 22.769], [7.778, 2.039, 24.419], [0.779, 3.289, 26.002], [10.098, 7.507, 18.635], [2.529, 9.687, 26.433], [0.592, 2.835, 17.636], [0.78, 4.761, 24.614], [0.775, 2.038, 24.418], [2.529, 4.438, 26.431], [9.527, 7.244, 26.372], [7.776, 7.289, 24.417], [8.765, 3.707, 22.353], [1.036, 1.235, 22.038], [6.027, 7.246, 26.372], [9.529, 4.435, 26.425], [4.469, 8.865, 21.605], [2.531, 11.125, 24.905], [7.906, 7.165, 22.257], [6.028, 1.997, 26.374], [6.028, 5.876, 24.901], [8.057, 1.069, 20.571], [9.651, 7.821, 20.613], [4.176, 3.301, 20.353], [6.731, 1.429, 19.083], [7.778, 10.012, 24.614], [6.029, 11.126, 24.904], [9.529, 9.684, 26.425], [6.029, 4.437, 26.428], [7.59, 2.115, 22.24], [4.276, 7.287, 24.415], [2.289, 4.483, 16.29], [9.324, 8.623, 22.882], [5.367, 5.432, 17.676], [8.849, 4.008, 16.391], [4.278, 4.76, 24.614], [4.278, 8.538, 26.002], [0.807, 10.836, 17.183], [2.519, 10.783, 22.898], [7.779, 3.29, 26.002], [4.335, 10.823, 22.034], [6.984, 5.636, 19.276], [4.279, 10.01, 24.615], [4.771, 2.548, 18.414], [5.633, 9.002, 19.75], [4.359, 6.822, 22.003], [9.53, 11.125, 24.902], [0.782, 10.012, 24.615], [2.529, 5.875, 24.901], [7.778, 4.762, 24.613], [6.102, 0.813, 22.801], [5.66, 8.05, 16.845], [6.106, 6.304, 22.795], [9.472, 0.953, 22.62], [10.058, 9.828, 14.405], [9.529, 1.993, 26.374], [0.778, 7.286, 24.417], [2.439, 6.798, 22.588], [1.565, 7.952, 19.01], [8.067, 5.632, 20.882], [0.594, 5.863, 20.861], [0.565, 1.379, 19.911], [9.714, 9.728, 19.051], [1.853, 8.383, 14.976], [9.676, 3.884, 19.789], [4.676, 6.698, 16.705], [6.157, 2.909, 20.822], [8.806, 1.489, 17.956], [3.82, 8.814, 18.857], [2.621, 4.104, 19.005], [8.127, 3.776, 17.34], [2.794, 8.045, 18.5], [7.262, 8.811, 21.202], [10.3, 11.28, 18.432], [10.156, 8.269, 16.796], [0.167, 8.398, 15.051], [3.105, 1.949, 21.262], [8.216, 6.731, 18.36], [5.638, 6.943, 20.05], [1.454, 4.288, 17.722], [0.769, 3.378, 21.857], [4.86, 2.144, 16.634], [4.088, 4.999, 21.178], [4.843, 3.432, 15.568], [4.576, 6.24, 15.122], [3.057, 7.1, 17.393], [6.421, 1.419, 16.674], [10.034, 4.504, 21.31], [10.052, 7.076, 14.214], [0.679, 9.761, 21.493]]}, "run_times": ["melt and quench of 2 cells with the learned potential PET-MAD, 64 runs (176 atoms): 3,810 to 7,221 s each on 4 vCPUs (AMD EPYC).", "r²SCAN relaxation, 127 runs (176 atoms): 197 to 989 s each on 16 vCPUs (AMD EPYC, Intel Xeon).", "HSE06 single point, 3 runs (176 atoms): 1,290 to 1,454 s each on 16 vCPUs (AMD EPYC, Intel Xeon)."]}